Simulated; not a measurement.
{"step": "AlH3(N(CH3)3)* → AlH3* + N(CH3)3*", "covered_by": "Cl*, 6 in the cell, or 5.9 a nm²", "face": "Ru(0001)", "about": "Part of a network of reactions for the thermal atomic layer deposition of Ru on itself. The slab was cut from the crystal at rev-vdW-DF2's lattice (a = 2.711, c = 4.276 Å), and is 6.4 Å thick, with its lowest 50% of atoms held. In rev-vdW-DF2's tests of this slab with Cl, CO and an adatom, a finer k-mesh than the energies' moved an energy of adsorption by up to 0.01 eV (0.5%), a wider cell (where the site was the same) by 0.01 eV (0.6%), and more held layers by 0.07 eV (3.3%), where the percentages are of those energies' mean size.", "method": "Plane-wave PAW DFT in our DFT code. rev-vdW-DF2 made the structures and vibrations, from starts that learned potentials proposed, and r²SCAN+rVV10, optB88-vdW and RPBE are single points on those structures. optB88-vdW is close kin to rev-vdW-DF2, so their agreement shows little. RPBE has no dispersion, so it binds large fragments too weakly, to the slab and to each other. A star marks what is adsorbed. Energies are electronic, with no zero-point energy unless they say so. PET-MAD ran with D3 dispersion. The slab is Ru64, with its lowest 32 atoms held, in a cell of 1.02 nm² by 25 Å, with a dipole correction. Its k-mesh is 2×2 shifted for structures and 3×3 shifted for energies, which are extrapolated from a Gaussian smearing of 0.2 eV. Each energy had a search for lower electronic states. rev-vdW-DF2's also tested for a magnet, and the other methods have spin only where it found one. In a bond or a structure the slab's atoms are marked (s) and the layer's (l), and z is from the slab's highest atom under the layer alone. Atoms count as bonded within 1.22 times the sum of their covalent radii plus 0.1 Å, and hollows of different stacking aren't told apart. Wavenumbers are with the slab held still, so by the reduced mass the stretch of a bond to one of its atoms is too low, by up to about half where that atom is much the lighter. The layer is held still too, so the stretch of a heavy atom's bond to one of its light atoms can be several times too low. The layer's copies are spectators, and whatever the equation names is added to them. Every structure has that same count, which stay whole on the slab but are arranged anew, and its energy is taken against the layer alone, as its own search arranged it, which needn't be the lowest way. What is added can squeeze the spectators into the rest of a small cell, which can cost more than on a wide face at this coverage. Only a metal atom that is added, bare or in a complex, may bond to spectators, and not if one of its ligands is their like. Any other bond to one counts as another species, and so as another step. Whether such a layer would form, or last at a process's temperature, isn't tested here. Each reactant and product is at its lowest found, in a cell of its own with the whole layer. But AlH3(N(CH3)3)* was sought by landing the free molecule, so a lower form may lie behind a barrier. A path may pass through such a form, and the values still count from the given one.", "the_layer_alone_in_rev-vdW-DF2": {"copies_by_their_bonds": {"Cl to 3 Ru": 4, "Cl to 2 Ru": 2}}, "search": "The learned potential PET-MAD began 36 scans and 80 guesses with the bonds half made, tried tops in 112 further arrangements of the spectators, and refined the lowest. DFT tried 2 of its lowest paths, and a lower one may exist. Moves between sites, of the spectators too, are taken to be faster than the step.", "known_errors": ["Against 15 barriers of small molecules on Ru, Rh, Ir and NiAl, derived from measurements (three are those of functionals that match molecular beams, one of them RPBE), the mean absolute error was 0.41 eV (46% of the mean size) in rev-vdW-DF2, 0.50 (55%) in r²SCAN+rVV10, 0.35 (39%) in optB88-vdW and 0.16 (18%) in RPBE. On average rev-vdW-DF2 put the 7 from the gas 0.56 eV (77%) too low, the 5 splittings on the surface 0.29 eV (31%) too low and the 3 recombinations 0.28 eV (22%) too high. In rev-vdW-DF2, 29 differences between them of over 0.2 eV (0.87 on average) were 58% off, and 86% had the right sign. So rev-vdW-DF2 missed our pass mark (0.2 eV and 25%, with differences under 50% off and 85% right in sign). RPBE met it. Trends between faces are barely tested. No measured case had a halogen, a precursor or a large ligand, or was on Mo or a silicide.", "In all 26 whole reactions that were checked against tabulated enthalpies (of metal halides, carbonyls and RuO₄), all four methods put the way from the gaseous precursor to the film too far uphill, by a mean 1.6 to 1.9 eV a molecule (47% to 57% of the mean size). Their spread doesn't show this error, and how it's shared among the steps is unknown.", "That check is of clean faces. Among spectators only two values were checked, water's binding among O on Ru and CO's barrier to burning among O on Rh (with 0.44 of a layer, against the measured 0.5), and the mean absolute error was 0.18 eV (20% of the mean size) in rev-vdW-DF2, 0.33 (37%) in r²SCAN+rVV10, 0.18 (21%) in optB88-vdW and 0.27 (30%) in RPBE. These are too few for a pass.", "A lower arrangement may exist. A fragment that is no step's reactant has seldom had such a start.", "Of 161 random states and tops on covered faces, a search twice as long from another seed found one lower by over 0.1 eV for 29 (18%), by 1.12 eV at most, and only a higher one for 25. It found one for 1 of the 2 that had none.", "In 14 random cases with no spin in the narrower cells, VASP's r²SCAN+rVV10 gave the saddles' heights over their two ends within 0.008 eV of this program's on average (1.0% of their mean size), and 0.04 eV at worst."], "outcome": "The top is a saddle that was converged on DFT's forces, with a negative curvature along its mode. DFT relaxations from its two sides gave the structures before and after it. Those could stop at 0.05 eV/Å, so either may be a shelf and no true minimum.", "top_above_the_reactants_eV": {"covered": {"rev-vdW-DF2": 1.65, "r²SCAN+rVV10": 1.89, "optB88-vdW": 1.61, "RPBE": 1.53, "range": "0.36 eV, 22% of their mean size (0.28 eV without RPBE)"}, "clean": {"rev-vdW-DF2": 1.38, "r²SCAN+rVV10": 1.58, "optB88-vdW": 1.28, "RPBE": 1.2}}, "top_above_the_free_molecule_eV": {"covered": {"rev-vdW-DF2": -1.83, "r²SCAN+rVV10": -2.08, "optB88-vdW": -1.86, "RPBE": -0.6, "range": "1.48 eV, 93% of their mean size (0.25 eV without RPBE)", "signs": "agree"}, "clean": {"rev-vdW-DF2": -2.78, "r²SCAN+rVV10": -3.18, "optB88-vdW": -2.69, "RPBE": -1.83}}, "rise_of_the_top_from_the_clean_face_eV": {"rev-vdW-DF2": 0.96, "r²SCAN+rVV10": 1.09, "optB88-vdW": 0.83, "RPBE": 1.23, "range": "0.40 eV, 39% of their mean size (0.26 eV without RPBE)", "signs": "agree"}, "entrance": "PET-MAD pressed the molecule through the layer onto the slab and lifted it off in several ways, and DFT relaxed only the highest point of the lowest one or two, with the height of its centre held and springs that keep its bonds from stretching far, which can raise it. A point whose layer then moved by over 0.8 Å is passed over, so the easiest way in may be lower. It lay 2.5 Å from the slab, and at -0.72 eV against the free molecule in rev-vdW-DF2. So no clear barrier over the gas was seen, but the potential may hide one further in. In rev-vdW-DF2 it takes 0.8 eV/Å to hold it there, so it's on a steep slope, and the top lies elsewhere. The layer moved by up to 0.6 Å in that relaxation, so a point further in may lie higher.", "rates": {"about": "By transition-state theory, at kT/h over the highest in free energy of the top and the two sides, with no tunnelling, diffusion or count of equivalent paths. Where two fragments meet, a constant is per site, and is to be multiplied by both coverages. The adsorbate's atoms vibrate harmonically on a rigid slab, with imaginary modes and those under 50 cm⁻¹ raised to that, which understates the entropy of what is loosely bound. They leave out the layer's own vibrations and the entropy of its arrangements. The products apart have no energy here, so no rise to them is counted.", "°C": [200, 300, 400], "forward": {"rev-vdW-DF2_zero_point_change_to_the_top_eV": -0.05, "rev-vdW-DF2_prefactor_over_the_top_at_300_°C_per_s": "2.3e+13", "log10_rate_constant_per_s": {"rev-vdW-DF2": [-3.8, -0.7, 1.4], "r²SCAN+rVV10": [-6.3, -2.9, -0.4], "optB88-vdW": [-3.3, -0.3, 1.7], "RPBE": [-2.5, 0.3, 2.3], "range": [3.8, 3.2, 2.7], "range_without_RPBE": [3.0, 2.6, 2.1]}}, "from_the_gas": {"about": "Of an ideal gas that is trapped at every collision, and then either leaves or takes this step, on 15 sites a nm². It assumes a free way to where the path begins, which may be a ready hole in the layer, so the real chance may be orders of magnitude lower.", "collisions_per_site_and_s_at_10_Pa": [8600.0, 7800.0, 7200.0], "log10_chance_per_collision_if_the_way_in_is_free": {"rev-vdW-DF2": [0.0, 0.0, 0.0], "r²SCAN+rVV10": [0.0, 0.0, 0.0], "optB88-vdW": [0.0, 0.0, 0.0], "RPBE": [0.0, -0.2, -0.5], "range": [0.0, 0.2, 0.5], "range_without_RPBE": [0.0, 0.0, 0.0]}}}, "in_rev-vdW-DF2": {"apart": {"AlH3(N(CH3)3)*": "Al to 3 Ru; H to 1 Ru (×3)"}, "along_the_path": {"before": {"eV_against_the_top_on_the_structures_mesh": -0.58, "parting_Al1–N6_Å": 2.06, "bonded": "Al to 3 Ru; H to 1 Ru (×2)"}, "top": {"eV_against_the_top_on_the_structures_mesh": 0.0, "parting_Al1–N6_Å": 2.99, "bonded": "Al to 3 Ru; H to 1 Ru (×2); Al to a spectator's Cl"}, "after": {"eV_against_the_top_on_the_structures_mesh": -0.16, "parting_Al1–N6_Å": 5.03, "bonded": "Al to 3 Ru; H to 1 Ru (×2); Al to a spectator's Cl"}}, "at_the_top": {"bonds_to_the_slab_Å": {"Al1–Ru(s)": [2.62, 2.65, 3.04], "H16–Ru(s)": [1.71], "H17–Ru(s)": [1.68]}, "own_bonds_Å": {"C2–N6": 1.46, "N6–C7": 1.46, "N6–C11": 1.46, "Al1–H15": 1.57, "Al1–H16": 1.81, "Al1–H17": 1.81}, "bader_charge_e": 0.64, "bader_charges_e": {"Al1": 2.17, "C2": 0.32, "N6": -0.97, "C7": 0.32, "C11": 0.32}, "work_function_eV": {"the_layer_alone": 5.26, "with_it": 4.94}, "wavenumbers_cm-1": "48i 50 78 101 103 126 158 185 223 243 282 285 349 397 421 426 432 460 777 826 1015 1020 1026 1037 1077 1083 1084 1168 1249 1253 1383 1385 1419 1420 1427 1434 1450 1452 1455 1603 1715 1926 2832 2852 2859 2970 2982 2996 3022 3028 3051", "to_the_nearest_spectators_Å": ["Al1–Cl(l) 2.37", "H8–Cl(l) 2.62", "H10–Cl(l) 2.70"], "structure_Å": "Al1 0.00 0.00 2.25; C2 -1.34 -1.97 4.78; H3 -1.10 -0.95 5.10; H4 -1.47 -2.60 5.68; H5 -2.29 -1.95 4.23; N6 -0.28 -2.48 3.91; C7 -0.61 -3.83 3.49; H8 -1.57 -3.82 2.96; H9 -0.69 -4.53 4.35; H10 0.17 -4.21 2.81; C11 1.01 -2.47 4.61; H12 0.97 -3.10 5.52; H13 1.79 -2.87 3.94; H14 1.28 -1.45 4.90; H15 0.27 0.03 3.80; H16 -1.67 -0.47 1.74; H17 1.68 -0.22 1.63; Ru(s) -1.43 -0.37 0.05; Ru(s) 1.30 -0.34 0.00; Ru(s) -0.08 2.05 0.00; Cl(l) -0.05 2.37 2.36; Cl(l) -3.97 -3.56 1.95; Cl(l) 2.62 -5.05 2.04"}}, "doubts": ["Some of these results are doubtful; see the notes after them."], "notes_on_the_results": {"doubts": ["On PET-MAD 41 of 112 starts of AlH3(N(CH3)3)* on the clean face broke up, so it may split as it lands. Its state is only the lowest that stayed whole."]}, "run_times": ["a search for a fragment's layers with the learned potential PET-MAD (77 atoms): 969 s on 16 vCPUs (AMD EPYC).", "anneals by molecular dynamics, and relaxations with a learned potential, and not DFT (70 atoms): 92 s on one shared H100.", "relaxations with a learned potential, and not DFT (70 atoms): 1 s on one shared H100.", "rev-vdW-DF2 relaxation of a slab in our DFT code, 4 runs (70 atoms): 33 to 39 s each on 16 vCPUs (AMD EPYC).", "rev-vdW-DF2 single point on a slab in our DFT code, with a search for lower electronic states, 4 runs (70 to 87 atoms): 27 to 1,164 s each on 16 vCPUs (AMD EPYC, Intel Xeon).", "a search for a fragment's poses with the learned potential PET-MAD (81 atoms): 772 s on 16 vCPUs (AMD EPYC).", "a search for a step's saddles with the learned potential PET-MAD, 2 runs (81 to 87 atoms): 2,052 to 3,943 s each on 16 vCPUs (Intel Xeon).", "a search for a fragment's poses among spectators with the learned potential PET-MAD (87 atoms): 882 s on 16 vCPUs (Intel Xeon).", "rev-vdW-DF2 search for a saddle and its ends in our DFT code, with the learned potential PET-MAD choosing the steps (87 atoms): 1,026 s on 16 vCPUs (AMD EPYC).", "r²SCAN+rVV10 single point on a slab in our DFT code, with a search for lower electronic states, 2 runs (70 to 87 atoms): 141 to 170 s each on 16 vCPUs (AMD EPYC).", "optB88-vdW single point on a slab in our DFT code, with a search for lower electronic states, 2 runs (70 to 87 atoms): 41 to 106 s each on 16 vCPUs (AMD EPYC, Intel Xeon).", "RPBE single point on a slab in our DFT code, with a search for lower electronic states, 2 runs (70 to 87 atoms): 38 to 56 s each on 16 vCPUs (AMD EPYC, Intel Xeon).", "rev-vdW-DF2 force constants of an adsorbate by finite differences in our DFT code, 3 runs (87 atoms): 472 to 625 s each on 16 vCPUs (AMD EPYC)."]}